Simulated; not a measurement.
{"formula": "Co4Ni3", "space_group": "Immm", "property": "surface energy and work function", "of": {"face": "(0 0 1)", "terminations": ["half a plane of Co, with Ni at 1.22 Å, Co at 2.45 Å, Ni at 3.65 Å, Co at 4.88 Å and Co at 6.11 Å beneath it as cut", "half a plane of Co, with Ni at 1.21 Å, Co at 2.43 Å and Co at 3.67 Å beneath it as cut"]}, "method": {"name": "r²SCAN on a slab", "program": "dft", "known_error": "In our r²SCAN tests on four faces of Fe and Ni, work functions were 0.25 to 1.0 eV too low, and Fe's mean surface energy matched measurement; other magnets' are untested."}, "notes": ["The slab was started in the crystal's magnetic order, and no other was tried at the face.", "The surface stress is rough: in our test on one face of a metal, it went from 0.8 to 1.9 N/m with the mesh and the thickness.", "The moments are sizes, for each element's outermost atoms, however deep those lie. Each is within a sphere whose radius is about 0.4 of its atom's shortest bond, so a change in that bond at the face changes the value by that alone.", "The cut leaves half of one plane on each side, and a face that ends in a whole plane can have very different values.", "The cut breaks 45.9 Co–Ni (2.48 to 2.49 Å), 11.5 Co–Co (2.43 to 2.45 Å) and 11.5 Ni–Ni (2.43 Å) bonds per nm², for the two new faces together.", "The slab's two sides differ, so its energy and stress are their means, and any pair of numbers is in the order of the terminations.", "The slab is bare and stoichiometric. A learned potential (PET-OMat) chose its cut and starting positions, from which r²SCAN relaxed it, with its middle held. A reconstruction may have been missed, and no other thickness was tried.", "The remaining notes are on the crystal's structure and ground state.", "r²SCAN puts the magnetic metals Cr, Fe and Co too low in energy beside many of their compounds, so one that has been made can seem unstable, most of all where that element is among its competing phases.", "r²SCAN can give a metal moments that are too large, or that the real one lacks, and can choose the wrong order."], "structure": {"cell": {"a": 2.423, "b": 3.598, "c": 17.09}, "sites": [["Co", "4i", 0, 0, 0.286], ["Co", "4i", 0, 0, 0.4284], ["Ni", "2a", 0, 0, 0], ["Ni", "4i", 0, 0, 0.1423]], "relaxed_in": "r²SCAN", "starting_structure": "a calculated one from the Alexandria database", "slab": {"atoms": 28, "thickness_A": 17.1, "surface_cell": {"a": 2.42, "b": 7.2, "gamma": 90.0}}}, "values": {"mean_surface_energy_J_per_m2": 2.66, "work_function_eV": [4.6, 4.55], "mean_tensile_surface_stress_averaged_over_directions_N_per_m": 2.1, "outer_atoms_move_out_from_slab_middle_A": [{"Co": -0.15}, {"Co": -0.15}], "moment_within_spheres_of_topmost_atoms_μB": [{"Co": 2.05, "Ni": 0.86}, {"Co": 2.06, "Ni": 0.85}], "their_moment_within_spheres_in_the_crystal_μB": [{"Co": 2.0, "Ni": 0.78}, {"Co": 2.0, "Ni": 0.77}]}, "ground_state": {"method": "r²SCAN", "program": "dft", "energy_above_hull_meV_per_atom": 23, "magnetic_order": "ferromagnetic"}, "notes_on_the_results": {"notes": ["Another cut of this face gives 2.63 J/m², as the mean of its two sides.", "Another cut of this face gives 2.66 J/m²."]}, "run_times": {"this_property": ["The learned potential PET-OMat, first guess at the structure, which DFT may not use (7 atoms): 8 s on 4 vCPUs (AMD EPYC).", "The learned potential PET-OMat, screening and relaxations of candidate slabs, 3 runs (at most 96 atoms): from 38 s (1 face) to 1.9 min (14 faces) on 16 vCPUs (AMD EPYC), summing to 3.3 min.", "r²SCAN relaxation in a fixed cell, 6 runs (spin-polarised, cell with vacuum): from 72 s (28 atoms, 90 k-points, 4 steps) to 7.8 min (21 atoms, 75 k-points, 4 steps) on 16 vCPUs (Intel Xeon), summing to 25 min.", "r²SCAN single point, 11 runs (spin-polarised): from 57 s (14 atoms, 1,748 k-points) to 7.9 min (42 atoms, 92 k-points, cell with vacuum) on 16 vCPUs, summing to 38 min.", "Together these used 18 vCPU-hours.", "These runs were for 6 cuts of its faces together."]}}